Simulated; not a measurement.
{"material": "amorphous Tm₂Zr₂O₇ on 4H-SiC", "family": "amorphous insulators on GaN and silicon carbide", "design": {"channel": "4H-SiC", "host": "Zr", "guest": "Tm", "share": 0.5, "nitrogen": 0}, "what": "one cell of amorphous Tm₂Zr₂O₇", "formula": "Tm18Zr18O63", "method": "Quenched from the melt with the learned potential PET-MAD, which also gave the vibrations, and relaxed with its cell in r²SCAN (our DFT code). The gap with vibrations is from one snapshot, so its difference from the gap at rest is noisy. A gap is at Γ. It passes over one filled level for every 20 anions, and up to as many empty ones that are spread over fewer than ten atoms. The optical permittivity is from r²SCAN in VASP.", "check_against_measurements": {"summary": "Barriers for holes were compared with 18 photoemission values from three groups, mostly of simple oxides on GaN. A change of insulator within one group's values was 0.63 eV off, against 1.03 eV for predicting no change, but among the metal oxides alone it was hardly better than predicting no change. Barriers for electrons failed the same check (1.6 eV off, no better than no change), and oxynitrides, the interface's own dipole and the other properties are unchecked.", "properties": {"barrier for holes": {"bar": "missed, with an error in a change of 0.63 eV, where 0.5 was allowed and predicting no change gives 1.03", "least_change_taken_as_resolved": "0.65 eV"}}, "failed": {"barrier for electrons": "an error in a change of 1.63 eV, against a bar of 0.50 and 1.60 for predicting no change"}}, "known_limit": "Against 12 measured cases on GaN and SiC, ten of this method's conduction edges were within about 0.8 eV, as often high as low. MgO's was about 3 eV too low, and that of an oxide of Al and Ti 1.5 eV too high. So a change in the barrier for electrons between insulators was no better than predicting none. Where our DFT code holds a lanthanide's 4f shell in the core, it uses pslibrary's PAW files with an added f projector. That projector was set by agreement with VASP, so a repeat in VASP isn't wholly independent.", "caveats": ["The learned potential treated Tm as Lu. DFT has Tm with its 4f shell in the core, so the edges leave out any 4f levels.", "By our own rule, a cell is partly crystallised if its cations' strongest Bragg peak is over half a perfect crystal's. Glassy ones have 0.15 to 0.4 of it, and some lie between.", "The hybrid's gaps of these glasses can miss those of real films by about 2 eV either way. Silica's is 9.9 eV against a measured 8.9 (Afanas'ev and Stesmans, 2000), and MgO's barriers on GaN are 2.3 eV for holes and 0.1 for electrons, against a measured 1.2 and 2.8 (Supardan and colleagues, 2019)."], "quench_ps": 13.8, "partly_crystallised": false, "density_g_cm3": 7.222, "optical_permittivity_zz": 4.223, "gap_ev": {"r2scan": 4.235, "hse06": 5.303, "dielectric_dependent_pbe0": 5.939, "dielectric_dependent_pbe0_with_vibrations": 5.646}, "cations": {"Tm": {"anions_around": 6.611, "median_bond_angstrom": 2.253}, "Zr": {"anions_around": 6.389, "median_bond_angstrom": 2.131}}, "largest_force_left_ev_angstrom": 0.081, "structure_from_learned_potential": {"lattice_angstrom": [[11.014, 0.0, 0.0], [0.0, 11.014, 0.0], [0.0, 0.0, 11.014]], "sites_fractional": [["Tm", 0.8815, 0.1994, 0.5627], ["Tm", 0.8418, 0.195, 0.1719], ["Tm", 0.3016, 0.9761, 0.5354], ["Zr", 0.5009, 0.4907, 0.5699], ["Zr", 0.6797, 0.6722, 0.4194], ["O", 0.0417, 0.8742, 0.8773], ["O", 0.0072, 0.8426, 0.3711], ["Tm", 0.3051, 0.4841, 0.8684], ["O", 0.394, 0.2984, 0.809], ["O", 0.7899, 0.8627, 0.1984], ["O", 0.7213, 0.5218, 0.0553], ["O", 0.6246, 0.3159, 0.9383], ["O", 0.4016, 0.8132, 0.5638], ["Tm", 0.192, 0.9517, 0.9754], ["O", 0.8633, 0.0181, 0.8041], ["O", 0.9554, 0.6223, 0.2415], ["O", 0.071, 0.5367, 0.4617], ["O", 0.3097, 0.1511, 0.6206], ["Zr", 0.0093, 0.9667, 0.7027], ["O", 0.7044, 0.8622, 0.4341], ["Zr", 0.6362, 0.4493, 0.2311], ["O", 0.4821, 0.5702, 0.9178], ["Tm", 0.3171, 0.443, 0.2686], ["O", 0.7695, 0.1257, 0.3612], ["Zr", 0.3464, 0.7151, 0.4069], ["O", 0.9974, 0.529, 0.6968], ["Zr", 0.8224, 0.4799, 0.6479], ["Zr", 0.0069, 0.7099, 0.4941], ["O", 0.1194, 0.8252, 0.1269], ["O", 0.0961, 0.1141, 0.9312], ["O", 0.4732, 0.5036, 0.1683], ["O", 0.2531, 0.5793, 0.0239], ["O", 0.9899, 0.5874, 0.0042], ["O", 0.1289, 0.4371, 0.2057], ["O", 0.2831, 0.8776, 0.3495], ["Zr", 0.8567, 0.9569, 0.3644], ["Zr", 0.134, 0.9504, 0.268], ["O", 0.5013, 0.0735, 0.078], ["O", 0.5003, 0.3045, 0.5369], ["O", 0.8103, 0.554, 0.8306], ["Zr", 0.4665, 0.2164, 0.9645], ["O", 0.1517, 0.3567, 0.8996], ["O", 0.5401, 0.8226, 0.0654], ["O", 0.8346, 0.3784, 0.5037], ["Tm", 0.1393, 0.2497, 0.0699], ["Tm", 0.8937, 0.9514, 0.996], ["Zr", 0.6028, 0.1728, 0.4271], ["O", 0.3452, 0.2871, 0.0866], ["Tm", 0.9626, 0.4144, 0.9008], ["O", 0.1642, 0.0569, 0.4259], ["O", 0.6846, 0.1733, 0.615], ["Tm", 0.9564, 0.4342, 0.3419], ["O", 0.3409, 0.0726, 0.8979], ["O", 0.5834, 0.6665, 0.574], ["O", 0.7017, 0.6316, 0.2449], ["O", 0.1912, 0.7139, 0.543], ["O", 0.3656, 0.5529, 0.6858], ["Zr", 0.4822, 0.937, 0.9309], ["Zr", 0.1188, 0.6208, 0.1414], ["Zr", 0.4875, 0.1841, 0.6757], ["O", 0.8371, 0.6253, 0.5067], ["O", 0.2766, 0.6463, 0.2469], ["O", 0.9044, 0.001, 0.5365], ["O", 0.8619, 0.3154, 0.7548], ["O", 0.2908, 0.268, 0.3517], ["Tm", 0.7504, 0.1701, 0.8389], ["Zr", 0.6426, 0.4926, 0.8902], ["Tm", 0.5802, 0.8677, 0.6037], ["O", 0.0155, 0.2617, 0.413], ["O", 0.5525, 0.2797, 0.2812], ["O", 0.5102, 0.7479, 0.3306], ["O", 0.9534, 0.2977, 0.0529], ["O", 0.0579, 0.1457, 0.6526], ["O", 0.1793, 0.6276, 0.789], ["O", 0.6347, 0.4557, 0.7009], ["O", 0.5649, 0.101, 0.8312], ["O", 0.2038, 0.9268, 0.699], ["O", 0.3343, 0.8226, 0.9359], ["Tm", 0.39, 0.1483, 0.2281], ["Tm", 0.2006, 0.199, 0.7824], ["Tm", 0.3161, 0.7646, 0.7397], ["Zr", 0.8274, 0.6677, 0.112], ["O", 0.6058, 0.4976, 0.4101], ["O", 0.9639, 0.0421, 0.2204], ["O", 0.1913, 0.3543, 0.6314], ["O", 0.2203, 0.0681, 0.1521], ["O", 0.9682, 0.789, 0.654], ["O", 0.7994, 0.3682, 0.2448], ["Tm", 0.9762, 0.6926, 0.8323], ["Tm", 0.5971, 0.893, 0.2325], ["O", 0.5174, 0.043, 0.3298], ["Tm", 0.4169, 0.6673, 0.08], ["O", 0.3498, 0.527, 0.4504], ["Zr", 0.1746, 0.2296, 0.4882], ["Zr", 0.1786, 0.5324, 0.6176], ["O", 0.7737, 0.101, 0.0217], ["O", 0.5005, 0.0403, 0.5589], ["O", 0.8345, 0.7741, 0.965], ["O", 0.5143, 0.8484, 0.7785]]}, "structure_after_r2scan": {"lattice_angstrom": [[10.836, -0.05, 0.297], [-0.05, 11.29, -0.164], [0.297, -0.164, 10.706]], "sites_fractional": [["Tm", 0.8543, 0.182, 0.6408], ["Tm", 0.8564, 0.1795, 0.2191], ["Tm", 0.3268, 0.0034, 0.5258], ["Zr", 0.5025, 0.4804, 0.5557], ["Zr", 0.6666, 0.662, 0.3814], ["O", 0.0482, 0.8725, 0.8665], ["O", 0.0139, 0.8347, 0.3863], ["Tm", 0.3141, 0.493, 0.8778], ["O", 0.4476, 0.3312, 0.834], ["O", 0.7888, 0.8328, 0.2079], ["O", 0.7726, 0.4871, 0.0353], ["O", 0.6248, 0.3175, 0.0113], ["O", 0.3902, 0.8311, 0.5826], ["Tm", 0.2012, 0.9719, 0.9666], ["O", 0.8694, 0.0598, 0.8], ["O", 0.9477, 0.6288, 0.2432], ["O", 0.0983, 0.5163, 0.4264], ["O", 0.3294, 0.1605, 0.644], ["Zr", 0.0009, 0.9633, 0.6968], ["O", 0.7324, 0.8163, 0.4657], ["Zr", 0.6291, 0.4167, 0.1995], ["O", 0.5207, 0.5632, 0.9349], ["Tm", 0.2857, 0.4551, 0.276], ["O", 0.7276, 0.0684, 0.3398], ["Zr", 0.3602, 0.7215, 0.4204], ["O", 0.9968, 0.562, 0.6445], ["Zr", 0.837, 0.469, 0.6277], ["Zr", 0.0046, 0.682, 0.4863], ["O", 0.1074, 0.8352, 0.1163], ["O", 0.0974, 0.1203, 0.9313], ["O", 0.4591, 0.4868, 0.1807], ["O", 0.2825, 0.6255, 0.018], ["O", 0.9988, 0.6012, 0.9971], ["O", 0.1164, 0.4575, 0.167], ["O", 0.28, 0.8737, 0.364], ["Zr", 0.8518, 0.9298, 0.38], ["Zr", 0.139, 0.9426, 0.2783], ["O", 0.4941, 0.074, 0.0929], ["O", 0.4851, 0.304, 0.5362], ["O", 0.8235, 0.5471, 0.8104], ["Zr", 0.459, 0.2214, 0.9903], ["O", 0.1507, 0.3642, 0.9068], ["O", 0.535, 0.8396, 0.0582], ["O", 0.923, 0.333, 0.524], ["Tm", 0.1236, 0.2528, 0.0818], ["Tm", 0.9095, 0.9218, 0.0474], ["Zr", 0.5891, 0.1742, 0.4245], ["O", 0.3212, 0.2866, 0.109], ["Tm", 0.9486, 0.4213, 0.9301], ["O", 0.186, 0.0829, 0.405], ["O", 0.6754, 0.2085, 0.5901], ["Tm", 0.955, 0.4425, 0.3156], ["O", 0.3548, 0.0996, 0.8904], ["O", 0.5432, 0.6689, 0.5292], ["O", 0.6639, 0.6117, 0.196], ["O", 0.1872, 0.704, 0.5415], ["O", 0.3664, 0.5279, 0.689], ["Zr", 0.5014, 0.949, 0.9173], ["Zr", 0.1306, 0.6432, 0.1291], ["Zr", 0.5005, 0.1928, 0.6955], ["O", 0.8351, 0.5783, 0.4712], ["O", 0.2736, 0.6557, 0.2567], ["O", 0.8874, 0.0113, 0.5421], ["O", 0.8302, 0.3207, 0.7946], ["O", 0.2657, 0.297, 0.3756], ["Tm", 0.7698, 0.1739, 0.9303], ["Zr", 0.6544, 0.4623, 0.8781], ["Tm", 0.5852, 0.8581, 0.6056], ["O", 0.0272, 0.2577, 0.2922], ["O", 0.5391, 0.2641, 0.2725], ["O", 0.5162, 0.7651, 0.3081], ["O", 0.9188, 0.2693, 0.0461], ["O", 0.0555, 0.1459, 0.6365], ["O", 0.1692, 0.6163, 0.7833], ["O", 0.6466, 0.4669, 0.6791], ["O", 0.5913, 0.126, 0.8524], ["O", 0.1862, 0.9511, 0.6728], ["O", 0.3447, 0.8597, 0.8819], ["Tm", 0.3501, 0.158, 0.2587], ["Tm", 0.1845, 0.2105, 0.7717], ["Tm", 0.254, 0.7849, 0.7265], ["Zr", 0.8275, 0.6575, 0.1042], ["O", 0.6104, 0.4873, 0.3907], ["O", 0.9626, 0.0139, 0.2371], ["O", 0.1659, 0.3505, 0.6244], ["O", 0.2136, 0.0614, 0.1494], ["O", 0.9574, 0.7916, 0.642], ["O", 0.7834, 0.3483, 0.2746], ["Tm", 0.9692, 0.6902, 0.8164], ["Tm", 0.5995, 0.9479, 0.2057], ["O", 0.4706, 0.0477, 0.3548], ["Tm", 0.4584, 0.665, 0.1111], ["O", 0.3469, 0.5348, 0.4543], ["Zr", 0.1126, 0.2443, 0.4705], ["Zr", 0.1943, 0.5226, 0.6029], ["O", 0.7677, 0.0531, 0.0793], ["O", 0.5245, 0.0384, 0.5811], ["O", 0.836, 0.7678, 0.9644], ["O", 0.6086, 0.8741, 0.7909]]}, "run_times": ["r²SCAN and HSE06 on the channel's crystal in our DFT code (8 atoms): 8 s on 16 vCPUs (Intel Xeon).", "melt, quench and vibrations of the glass with PET-MAD, 6 runs (99 atoms): 1,670 to 2,918 s each on 4 vCPUs (AMD EPYC).", "r²SCAN relaxation of the glass in our DFT code, 6 runs (99 atoms): 183 to 758 s each on 16 vCPUs (Intel Xeon).", "levels of the glass in our DFT code, once with HSE06 and twice with dielectric-dependent PBE0, 6 runs (99 atoms): 247 to 426 s each on 16 vCPUs (Intel Xeon).", "melt and quench of the insulator on the channel with PET-MAD, 10 runs (268 atoms): 1,160 to 2,549 s each on 16 vCPUs (AMD EPYC).", "r²SCAN relaxation of the stack in our DFT code, 10 runs (364 atoms): 274 to 858 s each on 16 vCPUs (Intel Xeon)."]}